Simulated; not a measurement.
{"material": "amorphous Al₀.₆Hf₀.₄O₁.₄₆N₀.₁₆ on GaN", "family": "amorphous insulators on GaN and silicon carbide", "design": {"channel": "GaN", "host": "Al", "guest": "Hf", "share": 0.4, "nitrogen": 0.1}, "what": "one cell of amorphous Al₀.₆Hf₀.₄O₁.₄₆N₀.₁₆", "formula": "Al27Hf18N7O66", "method": "Quenched from the melt with the learned potential PET-MAD, which also gave the vibrations, and relaxed with its cell in r²SCAN (our DFT code). The gap with vibrations is from one snapshot, so its difference from the gap at rest is noisy. A gap is at Γ. It passes over one filled level for every 20 anions, and up to as many empty ones that are spread over fewer than ten atoms. The optical permittivity is from r²SCAN in VASP.", "check_against_measurements": {"summary": "Barriers for holes were compared with 18 photoemission values from three groups, mostly of simple oxides on GaN. A change of insulator within one group's values was 0.63 eV off, against 1.03 eV for predicting no change, but among the metal oxides alone it was hardly better than predicting no change. Barriers for electrons failed the same check (1.6 eV off, no better than no change), and oxynitrides, the interface's own dipole and the other properties are unchecked.", "properties": {"barrier for holes": {"bar": "missed, with an error in a change of 0.63 eV, where 0.5 was allowed and predicting no change gives 1.03", "least_change_taken_as_resolved": "0.65 eV"}}, "failed": {"barrier for electrons": "an error in a change of 1.63 eV, against a bar of 0.50 and 1.60 for predicting no change"}}, "known_limit": "Against 12 measured cases on GaN and SiC, ten of this method's conduction edges were within about 0.8 eV, as often high as low. MgO's was about 3 eV too low, and that of an oxide of Al and Ti 1.5 eV too high. So a change in the barrier for electrons between insulators was no better than predicting none.", "caveats": ["By our own rule, a cell is partly crystallised if its cations' strongest Bragg peak is over half a perfect crystal's. Glassy ones have 0.15 to 0.4 of it, and some lie between.", "The hybrid's gaps of these glasses can miss those of real films by about 2 eV either way. Silica's is 9.9 eV against a measured 8.9 (Afanas'ev and Stesmans, 2000), and MgO's barriers on GaN are 2.3 eV for holes and 0.1 for electrons, against a measured 1.2 and 2.8 (Supardan and colleagues, 2019)."], "quench_ps": 13.8, "partly_crystallised": false, "density_g_cm3": 5.717, "optical_permittivity_zz": 3.377, "gap_ev": {"r2scan": 4.283, "hse06": 5.198, "dielectric_dependent_pbe0": 6.344, "dielectric_dependent_pbe0_with_vibrations": 6.043}, "cations": {"Al": {"anions_around": 4.519, "median_bond_angstrom": 1.806}, "Hf": {"anions_around": 6.444, "median_bond_angstrom": 2.126}}, "largest_force_left_ev_angstrom": 0.045, "structure_from_learned_potential": {"lattice_angstrom": [[11.424, 0.0, 0.0], [0.0, 11.424, 0.0], [0.0, 0.0, 11.424]], "sites_fractional": [["O", 0.0231, 0.0841, 0.8017], ["Al", 0.5881, 0.8538, 0.2795], ["Hf", 0.1454, 0.231, 0.797], ["Al", 0.3756, 0.7682, 0.2377], ["Hf", 0.2383, 0.8423, 0.495], ["O", 0.1235, 0.7605, 0.069], ["O", 0.4337, 0.0017, 0.8795], ["O", 0.2621, 0.7956, 0.8471], ["O", 0.7772, 0.4045, 0.8356], ["Hf", 0.7455, 0.3453, 0.452], ["O", 0.9473, 0.5147, 0.9567], ["Al", 0.9286, 0.4169, 0.8348], ["O", 0.68, 0.3306, 0.6163], ["N", 0.3634, 0.7037, 0.0913], ["Hf", 0.3588, 0.5069, 0.1385], ["Al", 0.4723, 0.6226, 0.4705], ["O", 0.7268, 0.7709, 0.3525], ["Al", 0.0381, 0.0549, 0.6537], ["N", 0.4442, 0.507, 0.9683], ["Hf", 0.9201, 0.4752, 0.2695], ["O", 0.2966, 0.9444, 0.047], ["O", 0.9922, 0.5936, 0.3792], ["O", 0.655, 0.2096, 0.2037], ["O", 0.4189, 0.3561, 0.2089], ["O", 0.9028, 0.9405, 0.3808], ["O", 0.8168, 0.5991, 0.1744], ["Hf", 0.662, 0.6092, 0.266], ["O", 0.2241, 0.2711, 0.3769], ["Hf", 0.3929, 0.1798, 0.8638], ["N", 0.0162, 0.2998, 0.9035], ["O", 0.7877, 0.5534, 0.616], ["O", 0.5997, 0.9524, 0.0234], ["Hf", 0.402, 0.2978, 0.3846], ["O", 0.1457, 0.4772, 0.5102], ["O", 0.8367, 0.9034, 0.1104], ["O", 0.3156, 0.6777, 0.5024], ["O", 0.7842, 0.1797, 0.4068], ["O", 0.4011, 0.4779, 0.4405], ["Al", 0.902, 0.0851, 0.4303], ["Hf", 0.4132, 0.8667, 0.7841], ["O", 0.045, 0.5575, 0.1465], ["O", 0.5321, 0.5511, 0.1707], ["Hf", 0.1027, 0.7039, 0.2807], ["Al", 0.5537, 0.9458, 0.554], ["Al", 0.054, 0.6303, 0.0037], ["O", 0.7476, 0.447, 0.3125], ["Al", 0.2605, 0.7968, 0.011], ["Al", 0.2062, 0.6619, 0.775], ["Hf", 0.7153, 0.7048, 0.539], ["O", 0.0487, 0.9807, 0.0319], ["O", 0.4875, 0.7215, 0.3376], ["O", 0.5791, 0.4859, 0.7757], ["O", 0.6177, 0.333, 0.0311], ["Al", 0.2984, 0.4771, 0.8955], ["O", 0.0585, 0.1991, 0.109], ["O", 0.1054, 0.927, 0.5984], ["Al", 0.7503, 0.2682, 0.0911], ["Al", 0.9766, 0.8454, 0.0745], ["O", 0.0901, 0.2061, 0.6199], ["O", 0.9681, 0.7934, 0.2249], ["O", 0.9262, 0.7245, 0.985], ["O", 0.0618, 0.3599, 0.259], ["Al", 0.4566, 0.9921, 0.0435], ["Al", 0.9707, 0.8723, 0.5141], ["O", 0.405, 0.2145, 0.549], ["Al", 0.1143, 0.2075, 0.2605], ["Al", 0.5559, 0.2267, 0.609], ["N", 0.7998, 0.1326, 0.022], ["O", 0.9138, 0.0266, 0.5726], ["O", 0.5176, 0.217, 0.758], ["O", 0.082, 0.7793, 0.4434], ["Hf", 0.989, 0.5816, 0.5768], ["O", 0.6238, 0.7537, 0.1552], ["Hf", 0.6141, 0.1106, 0.3564], ["O", 0.625, 0.5819, 0.4381], ["Al", 0.3386, 0.0802, 0.5937], ["Al", 0.6026, 0.4494, 0.9302], ["N", 0.4507, 0.1482, 0.291], ["O", 0.6844, 0.5811, 0.9731], ["O", 0.9875, 0.4542, 0.6983], ["O", 0.1043, 0.6733, 0.6661], ["O", 0.5274, 0.6559, 0.6132], ["Al", 0.8308, 0.866, 0.2663], ["O", 0.215, 0.1482, 0.9409], ["Al", 0.2621, 0.5456, 0.4369], ["Al", 0.5154, 0.2501, 0.1422], ["O", 0.3312, 0.5715, 0.7585], ["Al", 0.7249, 0.005, 0.0863], ["N", 0.2534, 0.8357, 0.3129], ["Al", 0.8285, 0.6059, 0.0206], ["O", 0.4458, 0.1535, 0.0403], ["O", 0.5072, 0.7291, 0.8455], ["O", 0.2499, 0.5805, 0.2839], ["O", 0.6948, 0.9767, 0.2509], ["Al", 0.185, 0.055, 0.06], ["O", 0.2097, 0.0909, 0.2111], ["O", 0.1668, 0.5867, 0.9034], ["Hf", 0.5323, 0.6746, 0.0235], ["O", 0.4534, 0.9097, 0.1981], ["O", 0.2797, 0.1177, 0.7298], ["O", 0.8719, 0.3628, 0.1224], ["O", 0.5791, 0.2866, 0.4277], ["Hf", 0.0823, 0.3134, 0.4792], ["O", 0.2732, 0.0246, 0.4628], ["O", 0.6048, 0.0919, 0.5477], ["Al", 0.7128, 0.4503, 0.7067], ["O", 0.5335, 0.9446, 0.4001], ["O", 0.2281, 0.4256, 0.0439], ["Al", 0.4828, 0.6022, 0.7494], ["O", 0.6577, 0.8497, 0.6034], ["O", 0.9221, 0.3865, 0.4549], ["O", 0.8894, 0.7457, 0.5593], ["Hf", 0.9628, 0.1294, 0.9679], ["O", 0.2884, 0.3356, 0.8275], ["Hf", 0.3369, 0.0115, 0.3002], ["Hf", 0.0525, 0.3784, 0.0681], ["O", 0.0244, 0.1637, 0.3818], ["N", 0.4051, 0.9281, 0.6198]]}, "structure_after_r2scan": {"lattice_angstrom": [[11.485, -0.234, 0.136], [-0.234, 11.278, 0.147], [0.136, 0.147, 11.434]], "sites_fractional": [["O", 0.0182, 0.0825, 0.8046], ["Al", 0.5783, 0.8548, 0.279], ["Hf", 0.1496, 0.2298, 0.7945], ["Al", 0.3618, 0.7446, 0.2494], ["Hf", 0.2272, 0.832, 0.5069], ["O", 0.1265, 0.7598, 0.0736], ["O", 0.4324, 0.0014, 0.8848], ["O", 0.2677, 0.7966, 0.8534], ["O", 0.7906, 0.4038, 0.8314], ["Hf", 0.7444, 0.3589, 0.466], ["O", 0.9488, 0.5146, 0.9595], ["Al", 0.9389, 0.4251, 0.832], ["O", 0.6757, 0.3183, 0.627], ["N", 0.3746, 0.7118, 0.0889], ["Hf", 0.3696, 0.508, 0.1279], ["Al", 0.4732, 0.6188, 0.4731], ["O", 0.7357, 0.761, 0.3586], ["Al", 0.0292, 0.0581, 0.6552], ["N", 0.4428, 0.5122, 0.9616], ["Hf", 0.9177, 0.4683, 0.2665], ["O", 0.2928, 0.9483, 0.0563], ["O", 0.9854, 0.5931, 0.3741], ["O", 0.6543, 0.2121, 0.2041], ["O", 0.4233, 0.3586, 0.2072], ["O", 0.8939, 0.9435, 0.3842], ["O", 0.8195, 0.5964, 0.1692], ["Hf", 0.6658, 0.607, 0.2657], ["O", 0.2236, 0.2732, 0.3739], ["Hf", 0.3905, 0.1785, 0.8687], ["N", 0.0212, 0.3026, 0.9002], ["O", 0.7811, 0.5286, 0.5928], ["O", 0.5921, 0.9217, 0.0163], ["Hf", 0.4021, 0.2963, 0.3863], ["O", 0.1425, 0.4851, 0.4983], ["O", 0.8343, 0.8974, 0.1066], ["O", 0.322, 0.6766, 0.4988], ["O", 0.7782, 0.1858, 0.4136], ["O", 0.3978, 0.476, 0.4375], ["Al", 0.8908, 0.0895, 0.4349], ["Hf", 0.4207, 0.8665, 0.7891], ["O", 0.0472, 0.5565, 0.1466], ["O", 0.5401, 0.5601, 0.1596], ["Hf", 0.0972, 0.7085, 0.2778], ["Al", 0.5511, 0.9374, 0.5532], ["Al", 0.0566, 0.6317, 0.0032], ["O", 0.7465, 0.4466, 0.314], ["Al", 0.265, 0.7993, 0.0157], ["Al", 0.2135, 0.6666, 0.7728], ["Hf", 0.7135, 0.697, 0.5364], ["O", 0.0473, 0.9816, 0.0311], ["O", 0.4882, 0.7182, 0.3358], ["O", 0.5878, 0.4875, 0.7822], ["O", 0.6186, 0.3376, 0.0307], ["Al", 0.2972, 0.4785, 0.8934], ["O", 0.056, 0.1968, 0.1097], ["O", 0.094, 0.9328, 0.5962], ["Al", 0.7473, 0.2661, 0.0851], ["Al", 0.9753, 0.8453, 0.0739], ["O", 0.0872, 0.2126, 0.6206], ["O", 0.9696, 0.804, 0.2272], ["O", 0.9332, 0.7266, 0.9813], ["O", 0.0627, 0.358, 0.2573], ["Al", 0.4552, 0.9866, 0.0471], ["Al", 0.9623, 0.8784, 0.5167], ["O", 0.399, 0.2101, 0.5487], ["Al", 0.1124, 0.2058, 0.2606], ["Al", 0.5497, 0.2227, 0.6049], ["N", 0.7921, 0.1273, 0.0174], ["O", 0.9048, 0.0285, 0.5771], ["O", 0.508, 0.2118, 0.7538], ["O", 0.0691, 0.7746, 0.4478], ["Hf", 0.003, 0.6023, 0.5666], ["O", 0.6384, 0.7617, 0.1649], ["Hf", 0.6138, 0.1132, 0.3585], ["O", 0.6194, 0.5729, 0.4359], ["Al", 0.3351, 0.0713, 0.5975], ["Al", 0.5955, 0.4616, 0.9394], ["N", 0.45, 0.1486, 0.2948], ["O", 0.6863, 0.5946, 0.9702], ["O", 0.9968, 0.4886, 0.7006], ["O", 0.1364, 0.6972, 0.6481], ["O", 0.5316, 0.6475, 0.6133], ["Al", 0.8277, 0.8679, 0.2668], ["O", 0.2153, 0.1505, 0.9435], ["Al", 0.2665, 0.5482, 0.4289], ["Al", 0.5145, 0.247, 0.1484], ["O", 0.3356, 0.5775, 0.7592], ["Al", 0.7192, 0.9902, 0.0802], ["N", 0.2474, 0.8297, 0.3187], ["Al", 0.8309, 0.6053, 0.0162], ["O", 0.4532, 0.1485, 0.0433], ["O", 0.5186, 0.7333, 0.8425], ["O", 0.2644, 0.5961, 0.2769], ["O", 0.6927, 0.9762, 0.2458], ["Al", 0.1815, 0.0564, 0.0639], ["O", 0.2061, 0.0911, 0.2139], ["O", 0.1638, 0.586, 0.899], ["Hf", 0.5487, 0.705, 0.0269], ["O", 0.4531, 0.9143, 0.1995], ["O", 0.2753, 0.1118, 0.7332], ["O", 0.8728, 0.3559, 0.1232], ["O", 0.5777, 0.2896, 0.4347], ["Hf", 0.0808, 0.315, 0.4723], ["O", 0.2749, 0.0132, 0.4659], ["O", 0.5963, 0.0877, 0.5489], ["Al", 0.714, 0.4399, 0.7108], ["O", 0.5347, 0.9408, 0.4008], ["O", 0.2305, 0.4268, 0.0423], ["Al", 0.4896, 0.6009, 0.7566], ["O", 0.6585, 0.8449, 0.5952], ["O", 0.9221, 0.3786, 0.4486], ["O", 0.8866, 0.7441, 0.5732], ["Hf", 0.9584, 0.1291, 0.9685], ["O", 0.2904, 0.3385, 0.8231], ["Hf", 0.3311, 0.006, 0.2982], ["Hf", 0.0543, 0.3778, 0.0663], ["O", 0.0213, 0.1611, 0.3842], ["N", 0.4026, 0.921, 0.6246]]}, "run_times": ["r²SCAN and HSE06 on the channel's crystal in our DFT code (4 atoms): 11 s on 16 vCPUs (Intel Xeon).", "melt, quench and vibrations of the glass with PET-MAD, 6 runs (118 atoms): 2,426 to 2,753 s each on 4 vCPUs (AMD EPYC).", "r²SCAN relaxation of the glass in our DFT code, 6 runs (118 atoms): 127 to 663 s each on 16 vCPUs (AMD EPYC, Intel Xeon).", "levels of the glass in our DFT code, once with HSE06 and twice with dielectric-dependent PBE0, 6 runs (118 atoms): 351 to 636 s each on 16 vCPUs (AMD EPYC, Intel Xeon).", "melt and quench of the insulator on the channel with PET-MAD, 10 runs (295 atoms): 734 to 1,758 s each on 16 vCPUs (AMD EPYC, Intel Xeon).", "r²SCAN relaxation of the stack in our DFT code, 10 runs (385 atoms): 354 to 720 s each on 16 vCPUs (AMD EPYC, Intel Xeon)."]}